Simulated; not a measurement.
{"formula": "YRh2Sn", "space_group": "P6_3/mmc", "property": "Bader charges", "method": {"name": "r²SCAN, with Bader's analysis of the density", "program": "our DFT code", "known_error": "In our tests on over 100 crystals, our DFT code's and VASP's mean charges of an element differed by 0.01 e in the median, and by about 0.3 e at most, in perchlorates, where our DFT code's match a calculation with all the electrons."}, "notes": ["A Bader charge is not an oxidation state: in a salt it's usually smaller, and in an alloy it also counts how the atoms share the space.", "Our own script averages the atoms' charges, and gives any maximum of the density on a bond between two like atoms of a non-metal or metalloid to those atoms.", "Electrons between the atoms, as in an electride, count as an atom's unless the density has a maximum there.", "The values leave out spin–orbit coupling."], "caution": "The crystal's structure or ground state is in some doubt; see the notes after the results.", "values": {"mean_charges_e": {"Y": 1.74, "Rh": -1.02, "Sn": 0.3}, "mean_basin_volumes_Å3": {"Y": 14.8, "Rh": 21.1, "Sn": 20.4}}, "structure": {"cell": {"a": 4.457, "c": 8.997}, "sites": [["Y", "2c", "1/3", "2/3", 0.25], ["Rh", "4f", "1/3", "2/3", 0.5829], ["Sn", "2a", 0, 0, 0]], "relaxed_in": "r²SCAN", "starting_structure": "a calculated one from the Alexandria database"}, "ground_state": {"method": "r²SCAN", "program": "our DFT code", "energy_above_hull_meV_per_atom": 39, "magnetic_order": "none"}, "notes_on_the_results": {"notes": ["The remaining notes are on the crystal's structure and ground state.", "The crystal lies 39 meV per atom above another structure of this formula, one from OQMD in space group I4/mmm."]}, "run_times": {"this_property": ["Our DFT code, r²SCAN single point with Bader charges (8 atoms, 726 k-points): 33 s on 4 vCPUs (Intel Xeon)."]}}